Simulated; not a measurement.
{"material": "Fm-3m PtSn₂(110) on Fm-3m Pt(110)", "family": "joints between two conductors", "design": {"substrate": "Pt", "film": "PtSn2", "fit": 1}, "method": "One abrupt interface between two stoichiometric slabs in vacuum, at 0 K, with the film strained to the substrate. Indices are on the axes of each space group's standard setting. Each crystal was relaxed beforehand in r²SCAN+rVV10 in VASP. The learned potential PET-MAD ranked its faces and endings, and with D3 chose the arrangement, and but for magnetic metals and some other magnets set the film's thinning and inner displacements and each slab's far face, which DFT holds as they are. r²SCAN+rVV10 in our DFT code (PAW, 480 eV, dipole correction) relaxed up to 6 Å on each side of the interface, and the same atoms of each slab alone, for up to three pairs of endings. The values are those of the pair with the highest work of separation less the cost of its two cuts, which is the potential's less what the bare slabs gain in DFT.", "check_against_measurements": {"summary": "The works were compared with published values for 30 pairs. The 6 pairs of solid elements, whose values rest on estimated surface energies, were 0.27 J/m² off (root mean square), but the 24 of a metal on a carbide, nitride or boride, mostly measured as liquid drops and then raised by 28% (the median by which the solid metals' calculated surface energies exceed their liquids' measured surface tensions), were 1.3 J/m² too high on average, and their differences hardly beat predicting none (1.15 against 1.26 J/m²). The work functions of 41 faces, nearly all of elements, were 0.31 eV off, and 0.11 eV too low on average. Works between other compounds, and the distance, are unchecked. About a fifth of the library was added after this comparison: most of its magnets, ordered alloys and semimetals, every crystal of over 24 atoms, and those with Pr, Nd or a noble gas.", "properties": {"work of separation": {"bar": "missed, with an error in a change of 1.18 J/m², against a bar of 0.45 and 1.44 for predicting no change", "least_change_taken_as_resolved": "1.45 J/m²"}, "contact potential": {"bar": "missed, with an error in a change of 0.41 eV, against a bar of 0.30 and 0.82 for predicting no change", "least_change_taken_as_resolved": "0.45 eV"}}}, "warnings": ["Nothing tests how far the two crystals would react in time, or whether this interface could be grown. Other faces, endings or oxygen contents can give very different values."], "caution": "Some of these results are doubtful; see the notes after them.", "substrate": {"formula": "Pt", "space_group": "Fm-3m", "lattice_lengths_A": [3.935, 3.935, 3.935], "face": "(110)", "cells_in_the_ending": 1, "outer_planes_before_relaxing": "Pt, Pt at 1.4 Å, Pt at 2.8 Å", "bare_work_function_eV": 5.44}, "film": {"formula": "PtSn2", "space_group": "Fm-3m", "lattice_lengths_A": [6.455, 6.455, 6.455], "face": "(110)", "cells_in_the_ending": 1, "outer_planes_before_relaxing": "PtSn₂, PtSn₂ at 2.3 Å", "on_the_relaxed_bare_face": "each element's outermost atom lies at a depth of 0.0 Å for Sn and 0.4 Å for Pt", "note": "The lattice lengths are the unstrained crystal's, and the bare levels the strained film's.", "bare_work_function_eV": 4.49}, "fit": "3 cells of PtSn₂(110) on 8 of Pt(110), with [1-1-2] along [001], in 87.6 Å² and 126 atoms; the film is strained by −0.4% and −0.4% in the plane and +0.7% along its normal", "values": {"work_of_separation_J_per_m2": 3.11, "shortest_distance_across_A": 2.57, "contact_potential_eV": -0.95}, "standard_errors": {}, "definitions": {"work_of_separation_J_per_m2": "The energy to part the interface into two relaxed slabs, with the film still strained.", "shortest_distance_across_A": "The shortest distance between an atom of the substrate and one of the film.", "contact_potential_eV": "The film's work function less the substrate's, on the bare faces that join."}, "search": ["the learned potential PET-MAD, with D3's dispersion, relaxed 32 placings, and has a work of separation of 3.14 J/m² for this one", "PtSn₂ ends, before relaxing and in one cell of its face, in PtSn₂, PtSn₂ at 2.3 Å"], "other_endings": [], "bonding": "shortest distance across 2.57 Å (Sn–Pt, the film's atom first); contacts within 1.17 times their covalent radii and 0.7 Å of both atoms' shortest: Sn–Pt 17.1 per nm² at 2.57–2.83 Å, Pt–Pt 6.8 per nm² at 2.71–2.95 Å", "structure": {"cell_A": [[0.0, 7.871, 0.0], [-11.131, 0.0, 0.0], [0.0, 0.0, 38.4]], "symbols": "Pt Pt Pt Pt Pt Pt Pt Pt Pt Pt Pt Pt Pt Pt Pt Pt Pt Pt Pt Pt Pt Pt Pt Pt Pt Pt Pt Pt Pt Pt Pt Pt Pt Pt Pt Pt Pt Pt Pt Pt Pt Pt Pt Pt Pt Pt Pt Pt Pt Pt Pt Pt Pt Pt Pt Pt Pt Pt Pt Pt Pt Pt Pt Pt Pt Pt Pt Pt Pt Pt Pt Pt Pt Sn Sn Pt Sn Sn Pt Sn Sn Pt Sn Sn Pt Sn Sn Pt Sn Sn Pt Sn Sn Pt Sn Sn Pt Sn Sn Pt Sn Sn Pt Sn Sn Pt Sn Sn Pt Sn Sn Pt Sn Sn Pt Sn Sn Pt Sn Sn Pt Sn Sn Pt Sn Sn", "substrate_atoms": 72, "positions_from_the_learned_potential_A": [[-8.34, 0.0, 6.89], [-6.95, 1.97, 8.07], [-5.56, 0.0, 9.57], [-6.95, 1.97, 10.96], [-8.35, 0.0, 12.32], [-6.96, 1.97, 13.72], [-8.34, 0.01, 15.14], [-6.95, 1.96, 16.55], [-8.29, 0.07, 17.97], [-8.34, 3.94, 6.89], [-6.95, 5.9, 8.07], [-5.56, 3.94, 9.57], [-6.95, 5.9, 10.96], [-8.35, 3.94, 12.32], [-6.97, 5.9, 13.73], [-8.36, 3.92, 15.13], [-6.96, 5.95, 16.55], [-8.38, 3.92, 17.85], [-5.55, 0.0, 6.89], [-4.17, 1.97, 8.07], [-2.78, 0.0, 9.57], [-4.17, 1.97, 10.96], [-5.57, 0.0, 12.32], [-4.18, 1.97, 13.73], [-5.56, 7.87, 15.11], [-4.18, 1.99, 16.53], [-5.43, 7.84, 17.87], [-5.55, 3.94, 6.89], [-4.17, 5.9, 8.07], [-2.78, 3.94, 9.57], [-4.17, 5.9, 10.96], [-5.57, 3.94, 12.32], [-4.17, 5.9, 13.72], [-5.58, 3.95, 15.12], [-4.17, 5.86, 16.52], [-5.66, 3.99, 17.85], [-2.77, 0.0, 6.89], [-1.38, 1.97, 8.07], [-11.13, 0.0, 9.57], [-1.39, 1.97, 10.96], [-2.78, 0.0, 12.32], [-1.38, 1.97, 13.71], [-2.78, 7.87, 15.09], [-1.38, 1.98, 16.47], [-2.74, 7.83, 17.81], [-2.77, 3.94, 6.89], [-1.38, 5.9, 8.07], [-11.13, 3.94, 9.57], [-1.39, 5.9, 10.96], [-2.78, 3.94, 12.32], [-1.38, 5.9, 13.72], [-2.79, 3.93, 15.12], [-1.37, 5.88, 16.51], [-2.82, 3.91, 18.02], [-11.12, 0.0, 6.89], [-9.73, 1.97, 8.07], [-8.34, 0.0, 9.57], [-9.74, 1.97, 10.96], [0.0, 0.0, 12.32], [-9.74, 1.96, 13.74], [-11.11, 7.86, 15.14], [-9.76, 1.93, 16.6], [-11.05, 7.79, 18.04], [-11.12, 3.94, 6.89], [-9.73, 5.9, 8.07], [-8.34, 3.94, 9.57], [-9.74, 5.9, 10.96], [0.0, 3.94, 12.32], [-9.74, 5.9, 13.74], [-11.12, 3.93, 15.13], [-9.74, 5.92, 16.56], [-0.08, 3.99, 17.97], [-10.89, 2.29, 31.25], [-8.09, 2.31, 31.51], [-9.99, 7.51, 31.51], [-10.9, 6.22, 29.06], [-0.7, 0.96, 29.14], [-9.96, 3.61, 29.14], [-10.9, 2.28, 26.83], [-8.11, 2.29, 26.83], [-9.97, 7.52, 26.83], [-10.9, 6.22, 24.53], [-0.69, 0.98, 24.53], [-9.97, 3.59, 24.53], [-10.9, 2.27, 22.3], [-8.12, 2.23, 22.38], [-10.06, 7.54, 22.06], [-10.82, 5.97, 20.05], [-1.26, 1.84, 19.21], [-9.87, 3.42, 20.1], [-3.47, 4.91, 31.25], [-0.67, 4.94, 31.51], [-2.56, 2.26, 31.51], [-3.48, 0.97, 29.06], [-4.41, 3.58, 29.14], [-2.54, 6.23, 29.14], [-3.48, 4.91, 26.83], [-0.69, 4.91, 26.83], [-2.55, 2.28, 26.83], [-3.48, 0.97, 24.53], [-4.4, 3.6, 24.53], [-2.55, 6.21, 24.53], [-3.46, 4.92, 22.25], [-0.7, 4.89, 22.27], [-2.54, 2.22, 22.23], [-3.74, 1.02, 20.07], [-4.42, 3.6, 20.1], [-2.31, 5.99, 19.58], [-7.18, 7.53, 31.25], [-4.38, 7.56, 31.51], [-6.28, 4.88, 31.51], [-7.19, 3.6, 29.06], [-8.12, 6.21, 29.14], [-6.25, 0.99, 29.14], [-7.19, 7.53, 26.83], [-4.4, 7.54, 26.83], [-6.26, 4.9, 26.83], [-7.19, 3.6, 24.53], [-8.11, 6.22, 24.53], [-6.26, 0.97, 24.53], [-7.24, 7.52, 22.26], [-4.44, 7.51, 22.2], [-6.25, 4.96, 22.34], [-7.14, 3.6, 20.27], [-8.13, 6.08, 19.73], [-6.6, 1.01, 19.91]], "relaxed_positions_A": [[-8.34, 0.0, 6.89], [-6.95, 1.97, 8.07], [-5.56, 0.0, 9.57], [-6.95, 1.97, 10.96], [-8.35, 0.0, 12.32], [-6.96, 1.97, 13.71], [-8.34, 0.02, 15.11], [-6.94, 1.96, 16.51], [-8.29, 0.07, 17.94], [-8.34, 3.94, 6.89], [-6.95, 5.9, 8.07], [-5.56, 3.94, 9.57], [-6.95, 5.9, 10.96], [-8.35, 3.94, 12.32], [-6.96, 5.91, 13.72], [-8.34, 3.93, 15.1], [-6.96, 5.95, 16.52], [-8.39, 3.94, 17.82], [-5.55, 0.0, 6.89], [-4.17, 1.97, 8.07], [-2.78, 0.0, 9.57], [-4.17, 1.97, 10.96], [-5.57, 0.0, 12.32], [-4.18, 1.98, 13.72], [-5.56, 7.87, 15.1], [-4.16, 2.01, 16.51], [-5.42, 7.87, 17.83], [-5.55, 3.94, 6.89], [-4.17, 5.9, 8.07], [-2.78, 3.94, 9.57], [-4.17, 5.9, 10.96], [-5.57, 3.94, 12.32], [-4.18, 5.9, 13.71], [-5.58, 3.95, 15.1], [-4.16, 5.86, 16.5], [-5.64, 3.96, 17.82], [-2.77, 0.0, 6.89], [-1.38, 1.97, 8.07], [-11.13, 0.0, 9.57], [-1.39, 1.97, 10.96], [-2.78, 0.0, 12.32], [-1.38, 1.97, 13.7], [-2.78, 7.88, 15.08], [-1.36, 1.98, 16.45], [-2.73, 7.81, 17.81], [-2.77, 3.94, 6.89], [-1.38, 5.9, 8.07], [-11.13, 3.94, 9.57], [-1.39, 5.9, 10.96], [-2.78, 3.94, 12.32], [-1.39, 5.9, 13.7], [-2.78, 3.93, 15.11], [-1.37, 5.88, 16.46], [-2.81, 3.94, 18.01], [-11.12, 0.0, 6.89], [-9.73, 1.97, 8.07], [-8.34, 0.0, 9.57], [-9.74, 1.97, 10.96], [0.0, 0.0, 12.32], [-9.74, 1.96, 13.73], [-11.12, 7.86, 15.11], [-9.75, 1.94, 16.56], [-11.05, 7.76, 18.02], [-11.12, 3.94, 6.89], [-9.73, 5.9, 8.07], [-8.34, 3.94, 9.57], [-9.74, 5.9, 10.96], [0.0, 3.94, 12.32], [-9.73, 5.9, 13.72], [-11.11, 3.94, 15.1], [-9.73, 5.94, 16.5], [-0.06, 4.04, 17.95], [-10.88, 2.28, 31.28], [-8.07, 2.31, 31.54], [-9.97, 7.5, 31.54], [-10.88, 6.22, 29.09], [-0.68, 0.96, 29.18], [-9.94, 3.61, 29.17], [-10.88, 2.28, 26.87], [-8.09, 2.29, 26.87], [-9.96, 7.52, 26.87], [-10.88, 6.22, 24.57], [-0.67, 0.98, 24.57], [-9.96, 3.59, 24.57], [-10.87, 2.25, 22.35], [-8.1, 2.24, 22.37], [-10.03, 7.5, 22.07], [-10.83, 5.96, 20.07], [-1.29, 1.84, 19.15], [-9.89, 3.36, 20.07], [-3.45, 4.91, 31.28], [-0.65, 4.93, 31.54], [-2.55, 2.26, 31.54], [-3.46, 0.97, 29.09], [-4.39, 3.58, 29.18], [-2.52, 6.23, 29.17], [-3.46, 4.9, 26.87], [-0.67, 4.91, 26.87], [-2.54, 2.27, 26.87], [-3.46, 0.97, 24.57], [-4.38, 3.6, 24.57], [-2.54, 6.21, 24.57], [-3.46, 4.9, 22.29], [-0.68, 4.87, 22.29], [-2.52, 2.18, 22.2], [-3.78, 0.99, 20.08], [-4.41, 3.58, 20.09], [-2.32, 6.0, 19.62], [-7.16, 7.53, 31.28], [-4.36, 7.56, 31.54], [-6.26, 4.88, 31.54], [-7.17, 3.59, 29.09], [-8.1, 6.21, 29.18], [-6.23, 0.98, 29.17], [-7.17, 7.53, 26.87], [-4.38, 7.53, 26.87], [-6.25, 4.9, 26.87], [-7.17, 3.59, 24.57], [-8.09, 6.22, 24.57], [-6.25, 0.96, 24.57], [-7.23, 7.52, 22.31], [-4.44, 7.5, 22.23], [-6.26, 4.95, 22.32], [-7.13, 3.57, 20.23], [-8.15, 6.03, 19.64], [-6.61, 0.94, 19.91]], "largest_force_eV_per_A": 0.022}, "notes_on_the_results": {"warnings": ["The joined cell has rearranged, moving an atom of Sn in PtSn₂ by 1.3 Å, and another search could end elsewhere."]}, "run_times": ["structure search with the learned potential PET-MAD and D3 (126 atoms): 177 s on 16 vCPUs (AMD EPYC).", "r²SCAN+rVV10 relaxation of a slab in our DFT code, 3 runs (54 to 126 atoms): 71 to 528 s each on 16 vCPUs (Intel Xeon).", "r²SCAN+rVV10 single point of a slab in our DFT code, 3 runs (54 to 126 atoms): 80 to 574 s each on 16 vCPUs (Intel Xeon)."]}